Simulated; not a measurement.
{"formula": "SrCN2", "space_group": "Pnma", "property": "surface energy and band edges", "of": {"face": "(1 0 0)", "termination": "N, with C at 0.58 Å beneath it as cut"}, "method": {"name": "r²SCAN on a slab, with HSE06 for the band edges that are marked so", "program": "dft", "known_error": "In our tests on ten faces, ionisation energies were on average 0.4 eV off in HSE06 and 0.8 in r²SCAN, and up to 1.1 and 1.7 too low (MgO), and seven faces' affinities 0.3 and 0.4 eV off on average, and up to 0.9 and 1.2; the surface energy is untested."}, "notes": ["The band edges are the crystal's own, and leave out the face's states in the gap.", "The cut breaks 9.3 Sr–N (2.61 Å) bonds per nm², for the two new faces together.", "The slab is bare and stoichiometric. A learned potential (PET-OMat) chose its cut and starting positions, from which r²SCAN relaxed it, with its middle held. A reconstruction may have been missed.", "The remaining notes are on the crystal's structure and ground state.", "The gap in r²SCAN is typically 20 to 30% too narrow, by our tests."], "structure": {"cell": {"a": 12.448, "b": 3.966, "c": 5.401}, "sites": [["Sr", "4c", 0.1308, 0.25, 0.1131], ["C", "4c", 0.377, 0.25, 0.1143], ["N", "4c", 0.3274, 0.25, 0.9168], ["N", "4c", 0.4234, 0.25, 0.3151]], "relaxed_in": "r²SCAN", "starting_structure": "a calculated one from the Materials Project", "slab": {"atoms": 32, "thickness_A": 24.9, "surface_cell": {"a": 3.97, "b": 5.4, "gamma": 90.0}}}, "values": {"surface_energy_J_per_m2": 0.44, "ionisation_energy_eV": 5.0, "electron_affinity_eV": 0.98, "ionisation_energy_hse06_eV": 5.52, "electron_affinity_hse06_eV": 0.69, "gap_at_face_eV": 3.86, "filled_surface_states_above_valence_top_eV": 0.16, "tensile_surface_stress_averaged_over_directions_N_per_m": -0.2, "outer_atoms_move_out_from_slab_middle_A": {"N": -0.18}}, "ground_state": {"method": "r²SCAN", "program": "dft", "energy_above_hull_meV_per_atom": 0, "magnetic_order": "none"}, "notes_on_the_results": {"notes": ["Another cut of this face gives 0.45 J/m²."]}, "run_times": {"this_property": ["The learned potential PET-OMat, first guess at the structure, which DFT may not use (16 atoms): 14 s on 4 vCPUs (AMD EPYC).", "The learned potential PET-OMat, screening and relaxations of candidate slabs, 3 runs (at most 128 atoms): from 53 s (1 face) to 12 min (13 faces) on 16 vCPUs (AMD EPYC), summing to 14 min.", "r²SCAN relaxation in a fixed cell, 2 runs (16 atoms, 15 k-points, cell with vacuum): 13 s (6 steps) and 18 s (4 steps) on 4 vCPUs.", "r²SCAN relaxation in a fixed cell, 5 runs (cell with vacuum): from 12 s (32 atoms, 15 k-points, 4 steps) to 49 s (96 atoms, 6 k-points, 5 steps) on 16 vCPUs (AMD EPYC), summing to 2.2 min.", "r²SCAN relaxation in a fixed cell (64 atoms, 6 k-points, cell with vacuum, 4 steps): 4 s on one H100 GPU.", "r²SCAN single point, 11 runs: from 8 s (16 atoms, 12 k-points, cell with vacuum) to 42 s (32 atoms, 24 k-points, cell with vacuum) on 4 vCPUs, summing to 3.5 min.", "r²SCAN single point, 4 runs (cell with vacuum): from 12 s (32 atoms, 24 k-points) to 31 s (96 atoms, 6 k-points) on 16 vCPUs (AMD EPYC), summing to 89 s.", "r²SCAN single point with band energies, 4 runs (cell with vacuum): from 24 s (32 atoms, 24 k-points, bands at 33 k-points) to 66 s (96 atoms, 6 k-points, bands at 14 k-points) on 16 vCPUs (AMD EPYC), summing to 3.0 min.", "r²SCAN single point with band energies, 2 runs (16 atoms, bands at 1 k-point): 8 s (30 k-points) and 8 s (24 k-points) on 4 vCPUs (AMD EPYC).", "HSE06 single point with band energies (16 atoms, 30 k-points, bands at 4 k-points): 15 s on 16 vCPUs (AMD EPYC).", "HSE06 single point, 4 runs (cell with vacuum): from 14 s (16 atoms, 12 k-points) to 49 s (64 atoms, 2 k-points) on 16 vCPUs (AMD EPYC), summing to 1.7 min.", "Together these used 6.5 vCPU-hours and 4 s of an H100.", "These runs were for 4 cuts of its faces together."]}}